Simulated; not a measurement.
{"formula": "La2Zr2O7", "space_group": "Fd-3m", "property": "doping limits", "method": {"name": "r²SCAN supercells of the charged native defects, at one k-point, corrected for their size, and set against HSE06's band edges", "program": "VASP 6.6.1, with our DFT code for the band edges and the permittivity, and pydefect 0.10.1 for the correction", "known_error": "Where two crystals' limits differed by 0.75 eV or more, the one with the lower value had reached the higher measured carrier density in 26 of 26 p-type pairs, mostly against three oxides, and 36 of 47 n-type ones, and in wide gaps the limits can be too hopeful by 0.7 eV or more."}, "notes": ["The limits are from vacancies of La, Zr and O; interstitial La, Zr and O; the antisites O on La, O on Zr, La on O, Zr on O, Zr on La and La on Zr. Net charges are in brackets, with any spin. With its electrons paired, each is taken at its usual charges, or, if it has none, at growing charges of both signs, up to one that is too great for it, and beyond 4 only as far as its ions' full charges lead. Unpaired electrons are tried where one of those states has a level for them. A listed state needn't be the defect's stable one anywhere in the gap, and at a high charge may include carriers that the host traps beside it. The supercell has 88 atoms, and its images lie 10.8 Å apart. There, at one mean-value k-point, away from Γ, VASP relaxed 100 defect structures with PBEsol, and then, with r²SCAN, each defect's best at each charge that it held. A relaxation stops, often at its first step in the second functional, once it is predicted to gain under 4 meV more in the first or 8 meV in the second, and that gain is counted. One that runs out of steps may have up to 50 meV left. The size correction (after Kumagai and Oba) uses a static permittivity of 30.", "A limit is the Fermi level at which the first of these native defects costs nothing, and says nothing of whether a dopant dissolves or is shallow.", "Aligned by the mean electrostatic potential, HSE06's valence-band top lies 0.73 eV below r²SCAN's, and its conduction-band bottom 0.32 eV above r²SCAN's, whose gap is 4.55 eV with the supercell's settings. HSE06 can make a gap this wide too narrow, and both limits too hopeful. In our tests the limits were up to 0.7 eV too hopeful in main-group oxides and nitrides, and the gaps fell shortest in salts, while those of titanates and a tantalate were about right. The chemical potentials are bounded by the crystal's competing phases, calculated in our DFT code with r²SCAN at 0 K, and by O₂ at 1000 K and 1 bar, with free energies from CODATA and the NIST-JANAF tables. Any lower form of its own formula is ignored.", "The remaining notes are on the crystal's structure and ground state.", "The gap in r²SCAN is typically 20 to 30% too narrow, by our tests."], "caution": "The crystal's structure or ground state is in some doubt; see the notes after the results.", "structure": {"origin_choice": 2, "cell": {"a": 10.814}, "sites": [["La", "16c", 0, 0, 0], ["Zr", "16d", 0.5, 0.5, 0.5], ["O", "8a", 0.125, 0.125, 0.125], ["O", "48f", 0.4184, 0.125, 0.125]], "relaxed_in": "r²SCAN", "starting_structure": "a measured one from the Crystallography Open Database"}, "values": {"host_band_gap_eV": 5.6, "p_type_limit_above_valence_band_eV": 1.26, "n_type_limit_below_conduction_band_eV": 0.81, "growth_for_these_limits": "the best for each doping", "are_only_lower_bounds": true}, "ground_state": {"method": "r²SCAN", "program": "our DFT code", "energy_above_hull_meV_per_atom": 0, "magnetic_order": "none"}, "notes_on_the_results": {"notes": ["p-type limit: 1.26 eV, counted from the valence-band top into the gap. With the Fermi level there, the O vacancy (2+) costs nothing. This is in the growth that favours p-type doping most, with chemical potentials, counted from the elements at 0 K, of −7.56 eV for La, −9.50 eV for Zr and −1.10 eV for O, in equilibrium with O₂ gas at 1000 K and 1 bar and solid La₂O₃ from the Materials Project.", "In that growth, with the Fermi level at the valence-band top, the formation energies, in the order in which the donors would pin it, are −2.53 eV for the O vacancy (2+), −5.72 eV for Zr on O (6+), −3.36 eV for interstitial Zr (4+), −3.25 eV for La on O (5+), −2.57 eV for Zr on O (5+, spin 1/2), −1.14 eV for interstitial La (3+), −0.29 eV for Zr on La (+), −0.04 eV for La on O (4+, spin 1/2), 0.48 eV for interstitial Zr (3+, spin 1/2), 0.93 eV for O on Zr (5+, spin 1/2), 1.01 eV for Zr on O (4+), 2.25 eV for O on Zr (4+), 1.16 eV for the O vacancy (+, spin 1/2), 3.84 eV for La on O (3+), 5.09 eV for Zr on O (3+, spin 1/2), 3.46 eV for interstitial La (2+, spin 1/2), 5.63 eV for O on Zr (2+, spin 1), 8.40 eV for La on O (2+, spin 1/2), 9.27 eV for Zr on O (2+, spin 1), 6.75 eV for O on Zr (+, spin 1/2), 6.76 eV for O on La (+), 12.77 eV for La on O (+, spin 1) and 13.73 eV for Zr on O (+, spin 3/2). Around the O vacancy (2+), its 2 nearest Zr (at first 2.11 Å away) move about 0.25 Å outwards.", "n-type limit: 0.81 eV, counted from the conduction-band bottom into the gap. With the Fermi level there, interstitial O (2−) costs nothing. This is in the growth that favours n-type doping most, with chemical potentials, counted from the elements at 0 K, of −0.50 eV for La, −0.09 eV for Zr and −5.80 eV for O, in equilibrium with solid La₂O₃ from the Materials Project and solid Zr₃O from the Materials Project.", "In that growth, with the Fermi level at the conduction-band bottom, the formation energies, in the order in which the acceptors would pin it, are −1.62 eV for interstitial O (2−), −1.03 eV for La on Zr (2−, spin 1/2), −1.28 eV for O on La (5−), −0.21 eV for La on Zr (−), −0.47 eV for the La vacancy (3−), 0.83 eV for O on Zr (6−), 0.82 eV for Zr on O (4−), 1.03 eV for the Zr vacancy (4−), 2.76 eV for O on La (4−, spin 1/2), 4.40 eV for O on Zr (5−, spin 1/2), 2.51 eV for Zr on O (2−), 3.96 eV for La on O (3−), 5.22 eV for the Zr vacancy (3−, spin 1/2), 7.51 eV for O on Zr (4−), 5.78 eV for O on La (3−), 4.74 eV for La on O (2−, spin 3/2), 3.13 eV for interstitial O (−, spin 1/2), 3.34 eV for Zr on O (−, spin 1/2), 10.82 eV for O on Zr (3−, spin 1/2), 10.43 eV for O on La (2−, spin 1/2), 6.30 eV for La on O (−), 14.26 eV for O on Zr (2−), 14.63 eV for O on La (−) and 17.72 eV for O on Zr (−, spin 1/2). Interstitial O (2−) has 4 Zr at 2.16 Å and 6 O at 2.51 Å.", "O on La (3+), O on La (2+), O on Zr (3+) and the La vacancy (2−) are left out, since each doesn't hold that charge here, and takes electrons from the valence band or from distant atoms. Zr on O (3−) is left out, since it doesn't hold that charge here, and gives electrons to the conduction band or to distant atoms. Whether a defect holds a charge was tested only in PBEsol or r²SCAN, so a state that is left out might be held with the Fermi level between r²SCAN's band edge and HSE06's. One of the runs for each of O on Zr (3+) and O on La (5−) gave no usable energy, so a cheaper form may have been missed.", "A self-trapped electron in the perfect crystal, which isn't counted here, costs nothing with the Fermi level perhaps 0.85 eV below the conduction-band bottom, so by this method it pins the Fermi level there first.", "The remaining notes are on the crystal's structure and ground state.", "Learned potentials relaxed some other structures of this formula and put them higher, and DFT didn't calculate them, so one may still be lower."]}, "run_times": {"this_property": ["Our DFT code, r²SCAN single point (22 atoms, 3×3×3 k-mesh): 5 s on 4 vCPUs (AMD EPYC).", "Our DFT code, HSE06 single point (22 atoms, 16 k-points): 23 s on 16 vCPUs (AMD EPYC).", "Our DFT code, r²SCAN single point with band energies (22 atoms, 4×4×4 k-mesh, bands at 4 k-points): 12 s on 4 vCPUs (AMD EPYC).", "Our DFT code, r²SCAN DFPT Γ-point phonons, permittivity and Born charges with their ground state (22 atoms, 3×3×3 k-mesh, further k-points of its own for the field's response): 35 s on 16 vCPUs (AMD EPYC).", "pydefect, finite-size charge corrections, 149 runs: 1 to 4 s each on 4 vCPUs, summing to 6.6 min.", "Its runs, timed or not, include those on the perfect crystal, and any on an element, but not those behind its hull of competing phases."]}}